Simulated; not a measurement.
{"formula": "Cu5PtCl12", "space_group": "C2/m", "property": "Bader charges", "method": {"name": "r²SCAN+U+rVV10 (U = 3 eV on Cu), with Bader's analysis of the density", "program": "our DFT code", "known_error": "In our tests on over 100 crystals, our DFT code's and VASP's mean charges of an element differed by 0.01 e in the median, and by about 0.3 e at most, in perchlorates, where our DFT code's match a calculation with all the electrons."}, "notes": ["Sites are numbered by element in the order of the structure's list, and are given only where an element's atoms differ by 0.05 e or more.", "A Bader charge is not an oxidation state: in a salt it's usually smaller, and in an alloy it also counts how the atoms share the space.", "Our own script averages the atoms' charges, and gives any maximum of the density on a bond between two like atoms of a non-metal or metalloid to those atoms.", "The values leave out spin–orbit coupling.", "The remaining notes are on the crystal's structure and ground state.", "In our tests on five chlorides and bromides, the gap in r²SCAN with a U was up to 1.5 eV too narrow.", "r²SCAN+U+rVV10 can choose the wrong magnetic order, or give one to a crystal that really has none.", "Where Cu is beyond divalent, the gap and the moments can be false: r²SCAN with a U gave both to LaCuO₃, whose films are paramagnetic metals (Wang et al., arXiv:2504.07369, 2025)."], "caution": "The crystal's structure or ground state is in some doubt; see the notes after the results.", "structure": {"cell": {"a": 6.532, "b": 10.145, "c": 11.686, "beta": 103.37}, "sites": [["Cu", "2a", 0, 0, 0], ["Cu", "4g", 0, 0.3334, 0], ["Cu", "4h", 0, 0.1626, 0.5], ["Pt", "2d", 0, 0.5, 0.5], ["Cl", "4i", 0.1501, 0, 0.3913], ["Cl", "4i", 0.3275, 0, 0.8817], ["Cl", "8j", 0.0889, 0.3385, 0.3784], ["Cl", "8j", 0.1686, 0.1671, 0.1195]], "relaxed_in": "r²SCAN+U+rVV10 (U = 3 eV on Cu)", "starting_structure": "a calculated one from the Alexandria database"}, "values": {"mean_charges_e": {"Cu": 0.88, "Pt": 1.06, "Cl": -0.45}, "charges_of_unlike_sites_e": {"Cu1": 1.01, "Cu2": 1.0, "Cu3": 0.69, "Cl1": -0.39, "Cl2": -0.52, "Cl3": -0.4, "Cl4": -0.51}, "mean_basin_volumes_Å3": {"Cu": 11.5, "Pt": 14.2, "Cl": 25.4}}, "ground_state": {"method": "r²SCAN+U+rVV10", "program": "our DFT code", "energy_above_hull_meV_per_atom": 23, "magnetic_order": "ferromagnetic", "kind_of_order_is_decided_in_this_method": false}, "notes_on_the_results": {"notes": ["The remaining notes are on the crystal's structure and ground state.", "The crystal's relaxation moved far from the starting structure.", "The magnetic order is undecided, since the lowest states are too close to rank with confidence."]}, "run_times": {"this_property": ["Our DFT code, r²SCAN+U+rVV10 single point with Bader charges (18 atoms, 320 k-points, spin-polarised): 2.3 min on 16 vCPUs (Intel Xeon)."]}}